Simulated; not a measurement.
{"formula": "HfTaNb4", "space_group": "C2/m", "property": "relaxed structure and formation energy", "method": {"name": "r²SCAN", "program": "dft", "known_error": "On alloys and other crystals with few anions or none in our tests, it missed measured formation enthalpies by 0.05 eV per atom and volumes by 1.5% on average. Its competing phases and elements may have used any of our builds. Put on one zero, their energies agreed within 0.13 meV per atom in nine of ten, but about one magnetic run in fifty ended in another state."}, "notes": ["A learned potential took the relaxation's first steps, and DFT finished it. No distortion of lower symmetry was looked for, except any that an order of spins or orbitals brings, so the crystal may be unstable against one.", "The values with spin–orbit coupling rest on a further run, with no atom moved. All the others leave it out.", "The hull is built from a list of measured and predicted phases of these elements, in the same method. Most of those were relaxed by a learned potential and then loosely by DFT, which in a few left the potential's cell as it was.", "In our tests the cohesive energies of 22 transition metals missed by 0.4 eV per atom on average, and a compound carries its elements' errors in proportion.", "The states at the Fermi level are averaged over about 0.1 eV.", "A label such as Nb1 counts that element's sites, in the structure's order.", "The formation energy is relative to hcp Hf, bcc Ta and bcc Nb.", "Our list of phases has no other structure of this formula, so none was compared."], "structure": {"cell": {"a": 10.554, "b": 3.334, "c": 6.716, "beta": 108.86}, "sites": [["Hf", "2a", 0, 0, 0], ["Ta", "2c", 0, 0, 0.5], ["Nb", "4i", 0.3261, 0, 0.1704], ["Nb", "4i", 0.3273, 0, 0.6553]], "relaxed_in": "r²SCAN", "before_relaxation": {"source": "a calculated one from the Alexandria database", "space_group": "P-1", "cell": {"a": 3.34, "b": 5.509, "c": 6.738, "alpha": 107.5, "beta": 90.49, "gamma": 106.56}, "sites": [["Hf", "1a", 0, 0, 0], ["Ta", "1b", 0, 0, 0.5], ["Nb", "2i", 0.3289, 0.6532, 0.1706], ["Nb", "2i", 0.3291, 0.6565, 0.6571]]}}, "values": {"formation_energy_eV_per_atom": 0.039, "energy_above_hull_meV_per_atom": 42, "cohesive_energy_eV_per_atom": 6.64, "band_gap_eV": 0.0, "states_at_fermi_level_per_eV_per_atom": 1.58, "unenhanced_sommerfeld_coefficient_mJ_per_K2_per_mol_of_atoms": 3.73, "density_g_per_cm3": 10.86, "volume_Å3_per_atom": 18.64, "magnetic_order": "none", "formation_energy_with_spin_orbit_eV_per_atom": 0.035, "band_gap_with_spin_orbit_eV": 0.0, "states_at_fermi_level_with_spin_orbit_per_eV_per_atom": 1.57, "dimensions_of_bonding": 3, "is_polar": false, "nearest_neighbours_Å": {"Nb–Nb": 2.75, "Ta–Nb": 2.9, "Hf–Nb": 2.96}, "neighbours": {"Hf": "10 Nb (4 at 2.96, 4 at 2.97 and 2 at 3.26 Å), 2 Hf at 3.33 Å and 2 Ta at 3.36 Å", "Ta": "10 Nb (8 at 2.90 and 2 at 3.27 Å), 2 Ta at 3.33 Å and 2 Hf at 3.36 Å", "Nb1": "9 Nb (4 at 2.83 to 2.87 and 5 at 3.25 to 3.46 Å), 2 Ta at 2.90 Å and 3 Hf (2 at 2.97 and 1 at 3.26 Å)", "Nb2": "9 Nb (4 at 2.75 to 2.83 and 5 at 3.25 to 3.46 Å), 3 Ta (2 at 2.90 and 1 at 3.27 Å) and 2 Hf at 2.96 Å"}, "lowest_mixture_of_other_formulas": [{"formula": "Ta3Nb13", "space_group": "Amm2", "share_of_atoms": 0.784, "formation_energy_eV_per_atom": -0.003, "structure_is_from": "Alexandria"}, {"formula": "Hf", "share_of_atoms": 0.167}, {"formula": "Ta2Nb3", "space_group": "C2/m", "share_of_atoms": 0.049, "formation_energy_eV_per_atom": -0.005, "structure_is_by_analogy": true}], "energy_above_that_mixture_meV_per_atom": 42}, "notes_on_the_results": {"notes": ["The crystal's relaxation began in space group P-1 with 6 atoms in the primitive cell, and ended within 0.03 Å of the higher symmetry of space group C2/m.", "No lower state came from starting with parallel or opposed spins."]}, "run_times": {"relaxation_and_ground_state": ["The learned potential PET-MAD, first guess at the structure, which DFT may not use (6 atoms): 13 s on 4 vCPUs (AMD EPYC).", "r²SCAN single point, 3 runs (6 atoms): from 14 s (384 k-points, light settings) to 17 s (336 k-points, light settings) on 4 vCPUs (AMD EPYC), summing to 46 s.", "r²SCAN single point, 16 runs (spin-polarised, light settings): from 10 s (6 atoms, 336 k-points) to 22 s (12 atoms, 192 k-points) on 16 vCPUs (AMD EPYC), summing to 3.4 min.", "r²SCAN relaxation, 2 runs (6 atoms): 16 s (378 k-points, 8 steps) and 33 s (864 k-points, 6 steps) on 16 vCPUs (AMD EPYC).", "r²SCAN single point with band energies (6 atoms, 420 k-points, bands at 1,090 k-points): 16 s on 16 vCPUs (AMD EPYC).", "r²SCAN single point with density of states (6 atoms, 180 k-points, 1,440-point k-mesh for the density of states): 11 s on 16 vCPUs (AMD EPYC).", "r²SCAN+SOC single point with density of states (6 atoms, 180 k-points, 1,440-point k-mesh for the density of states): 43 s on 16 vCPUs (AMD EPYC).", "Together these used 91 vCPU-minutes."]}}